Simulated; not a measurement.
{"formula": "BaNpO4(OH)·H2O", "space_group": "P-1", "property": "Seebeck coefficient against doping and temperature", "of": {"carriers": "holes"}, "method": {"name": "Boltzmann equation at a constant relaxation time, on HSE06's bands with spin–orbit coupling, as our own script fitted them to its levels and r²SCAN's", "program": "The DFT code and BoltzTraP2 26.3.1", "known_error": "In our only tests with gaps over 1 eV in r²SCAN, on three oxides and TiCoSb, whose gaps reach 2.2 eV, it fell short of all 14 measured coefficients, typically by a third."}, "notes": ["BoltzTraP2 interpolated the bands from 74 k-points that symmetry leaves distinct, and misses further points near the edges by about 1 meV.", "Each mass is that of one parabolic band with as many holes and the same conductivity or Seebeck coefficient.", "The values without an axis are for grains of all orientations side by side. In so low a symmetry the axes are the conductivity's principal ones, which are found anew at each doping and temperature.", "While one sign of carrier conducts, the coefficient depends on how the relaxation time changes with energy, and not on its length. The second set of values has scattering in proportion to the density of states, which in doped crystals missed measurements by more, nearly always falling short, and sometimes had the wrong sign.", "The highest power factor is sought among the dopings of 10¹⁷ to 10²¹ per cm³ that give the coefficient the carriers' own sign, and leave the Fermi level within 0.5 eV of the gap.", "Doping only moves the Fermi level in the static crystal's bands, which is crude at 10²¹ per cm³. Phonon drag and polarons are left out, and whether the crystal can be so doped or so heated isn't calculated.", "The remaining notes are on the crystal's structure and ground state.", "Where empty 5f levels set the gap, that in r²SCAN can be far narrower than a hybrid functional's, and we haven't tested it against measurement.", "With spin–orbit coupling a gap in r²SCAN is usually too narrow, so it needn't be nearer the real one than the gap without."], "values": {"net_doping_per_cm3": [1e+18, 1e+19, 1e+20, 1e+21], "seebeck_coefficient_microvolt_per_K": {"300 K": [658, 460, 265, 87], "600 K": [730, 532, 334, 139], "900 K": [772, 574, 376, 178]}, "seebeck_coefficient_with_scattering_by_density_of_states_microvolt_per_K": {"300 K": [597, 399, 205, 30], "600 K": [683, 484, 286, 92], "900 K": [731, 533, 335, 138]}, "seebeck_coefficient_by_axis_microvolt_per_K": {"best conducting": {"300 K": [660, 462, 268, 92], "600 K": [731, 533, 334, 137], "900 K": [768, 569, 371, 172]}, "second": {"300 K": [662, 464, 268, 86], "600 K": [730, 532, 333, 137], "900 K": [770, 572, 373, 176]}, "third": {"300 K": [646, 447, 251, 70], "600 K": [730, 532, 335, 147], "900 K": [792, 593, 396, 206]}}, "conductivity_over_relaxation_time_1e18_per_ohm_m_s": {"300 K": [0.0058, 0.058, 0.56, 3.9], "600 K": [0.003, 0.03, 0.29, 2.3], "900 K": [0.0018, 0.018, 0.18, 1.5]}, "conductivity_over_relaxation_time_by_axis_1e18_per_ohm_m_s": {"best conducting": {"300 K": [0.0089, 0.089, 0.86, 6.3], "600 K": [0.0047, 0.047, 0.46, 3.7], "900 K": [0.0028, 0.028, 0.28, 2.4]}, "second": {"300 K": [0.0056, 0.056, 0.54, 3.9], "600 K": [0.003, 0.03, 0.29, 2.3], "900 K": [0.0018, 0.018, 0.18, 1.5]}, "third": {"300 K": [0.0028, 0.028, 0.27, 1.6], "600 K": [0.0014, 0.014, 0.13, 1.0], "900 K": [0.00087, 0.0086, 0.085, 0.73]}}, "fermi_level_below_the_valence_band_top_eV": {"300 K": [-0.14, -0.08, -0.02, 0.06], "600 K": [-0.35, -0.23, -0.11, 0.02], "900 K": [-0.58, -0.4, -0.22, -0.03]}, "conductivity_mass_in_electron_masses": {"300 K": [4.9, 4.9, 5.1, 7.2], "600 K": [9.3, 9.4, 9.6, 12], "900 K": [15, 15, 16, 19]}, "seebeck_mass_in_electron_masses": {"300 K": [3.6, 3.6, 3.6, 3.0], "600 K": [3.1, 3.1, 3.1, 2.7], "900 K": [2.9, 2.9, 2.9, 2.6]}, "highest_power_factor_over_relaxation_time_1e10_W_per_m_K2_s": {"300 K": 4.8, "600 K": 5.1, "900 K": 4.9}, "doping_at_that_power_factor_per_cm3": {"300 K": 3e+20, "600 K": 5e+20, "900 K": 8e+20}, "seebeck_coefficient_at_that_power_factor_microvolt_per_K": {"300 K": 175, "600 K": 197, "900 K": 198}, "gap_of_these_bands_eV": 3.18}, "structure": {"cell": {"a": 6.79, "b": 7.009, "c": 7.406, "alpha": 89.58, "beta": 65.52, "gamma": 66.42}, "sites": [["Ba", "2i", 0.2089, 0.4601, 0.167], ["Np", "1a", 0, 0, 0], ["Np", "1h", 0.5, 0.5, 0.5], ["O", "2i", 0.0754, 0.2341, 0.9799], ["O", "2i", 0.2108, 0.4918, 0.54], ["O", "2i", 0.2475, 0.8418, 0.0712], ["O", "2i", 0.2938, 0.8658, 0.6585], ["O", "2i", 0.3207, 0.0808, 0.3245], ["O", "2i", 0.4648, 0.4384, 0.7554], ["H", "2i", 0.2667, 0.9543, 0.5612], ["H", "2i", 0.3443, 0.964, 0.2354], ["H", "2i", 0.4774, 0.061, 0.3121]], "relaxed_in": "r²SCAN", "starting_structure": "a calculated one from the Materials Project"}, "ground_state": {"method": "r²SCAN", "program": "dft", "energy_above_hull_meV_per_atom": 30, "magnetic_order": "none"}, "notes_on_the_results": {"notes": ["The bands are r²SCAN's, corrected by a fit to HSE06's own levels at 40 k-points. Near the edges the fit misses a point that is left out of it by about 6 meV, on average.", "The bands have a gap of 3.18 eV, against a gap of 1.37 eV in r²SCAN with spin–orbit coupling. HSE06 places f bands only roughly, so these results would be unreliable if the narrow f bands of Np lay near a band edge, which this calculation doesn't tell.", "Within 0.3 eV of their top, the valence bands have maxima at the zone-boundary point k = (0, 0.5, −0.5) (one valley) and at the zone-boundary point k = (0, 0.5, −0.5) (one valley, 0.20 eV lower). Here k is in the reciprocal axes of the conventional cell. Valleys with a barrier of under 15 meV between them count as one."]}, "run_times": {"this_property": ["r²SCAN+SOC single point with band energies, 4 runs (22 atoms, 36 k-points): from 73 s (bands at 8 k-points) to 2.4 min (bands at 74 k-points) on 16 vCPUs (AMD EPYC), summing to 6.6 min.", "Gaussian-process model of a hybrid's correction to the bands, 3 runs: 1 s each on 4 vCPUs (Intel Xeon), summing to 3 s.", "HSE06+SOC single point with band energies, 2 runs (22 atoms, 18 k-points, light settings): 16 min (bands at 12 k-points) and 27 min (bands at 18 k-points) on 16 vCPUs (AMD EPYC).", "BoltzTraP2, band interpolation and Boltzmann transport (22 atoms, 14 bands, 74 irreducible k-points): 5 s on 4 vCPUs (Intel Xeon).", "BoltzTraP2, band interpolation and search for valleys (22 atoms, 14 bands, 74 irreducible k-points): 2 s on 4 vCPUs (Intel Xeon).", "Together these used 13 vCPU-hours."]}}